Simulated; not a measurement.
{"formula": "TiMn4Sn", "space_group": "F-43m", "property": "optical response and colour of a metal", "method": {"name": "r²SCAN", "program": "dft", "known_error": "In our tests on 21 metals, its reflectance near 633 nm missed the measured one by 4 percentage points in the median, but by 19 to 28 in copper, TiN and AuAl₂, and in an earlier test by 38 in VN."}, "notes": ["The spectrum is that of independent particles, without local fields or spin–orbit coupling. The free electrons' damping isn't calculated, but taken as 0.1 eV. The transitions between bands are smeared by 0.1 eV, and their lifetimes, which would smooth peaks and dips, are left out.", "A reflectance is a flat surface's at normal incidence, and the colour is that of its mirror reflection in daylight. They and ε are means over polarisations. The film is free-standing and has that mean ε, and the sunlight is AM1.5G. The sphere is far smaller than the wavelength, and a value for a range is a mean over photon energy.", "These are the figures of the magnetic order that is given, and can change much with that order. The plasma energy and colour can be far off if the moments are false. Its magnetic order, with its orbitals, has less symmetry than the structure, and so adds to any difference between polarisations. Domains, or warmth, would average that part out.", "The lowest plasmon is taken as the first energy at which ε₁ rises through zero with an ε₂ under 2, or under 5 if that zero is sharp. The strongest peak of energy loss can lie far higher. Over 8 eV ε₁ often grazes zero, so the plasmon can be many eV wide, and another zero could have counted. Its energy hasn't been tested against measurement.", "The remaining notes are on the crystal's structure and ground state.", "r²SCAN can give a metal moments that are too large, or that the real one lacks, and can choose the wrong order."], "caution": "The crystal's structure or ground state is in some doubt; see the notes after the results.", "structure": {"cell": {"a": 7.05}, "sites": [["Ti", "4a", 0, 0, 0], ["Mn", "16e", 0.6243, 0.6243, 0.6243], ["Sn", "4c", 0.25, 0.25, 0.25]], "relaxed_in": "r²SCAN", "starting_structure": "a calculated one from the Alexandria database"}, "values": {"unscreened_plasma_energy_of_free_electrons_eV": 2.03, "polarisation_of_plasmon_and_onset": "in the direction in which the crystal conducts best", "lowest_plasmon_eV": 16.78, "interband_onset_eV": null, "reflectance_percent": {"450 nm": 57, "550 nm": 59, "633 nm": 65, "650 nm": 65}, "permittivity_at_633_nm": {"ε1": -8.0, "ε2": 30}, "interband_ε2": {"0.5 eV": 79, "0.75 eV": 54, "1 eV": 41, "1.25 eV": 42, "1.5 eV": 42, "2 eV": 28, "3 eV": 16, "5 eV": 8.9}, "plasmonic_quality_−ε1/ε2_at_633_nm": 0.27, "colour_CIELAB": {"L*": 82, "a*": 3, "b*": 3, "C*": 5}, "sunlight_absorbed_by_an_opaque_piece_percent": 38, "daylight_through_a_10_nm_film_percent": 19, "width_of_hyperbolic_range_eV": null, "absorption_of_a_small_sphere_in_water_um2_per_um3": {"400 to 700 nm": 13, "700 to 1350 nm": 3.3}, "mean_interband_ε2_from_800_to_2500_nm": 49}, "ground_state": {"method": "r²SCAN", "program": "dft", "energy_above_hull_meV_per_atom": 125, "magnetic_order": "antiferromagnetic"}, "notes_on_the_results": {"notes": ["The free electrons' plasma energy is 2.03 eV (2.2 along a, 2.2 along b and 1.7 along c). The plasmon is given for light polarised in the direction in which the crystal conducts best. That polarisation's ε₁ first rises through zero at 0.28 eV, but with an ε₂ of 146 that is too damped to count as a plasmon. The lowest zero that is sharp, or has little loss, is the plasmon at 16.78 eV.", "For light polarised in the direction in which the crystal conducts best, the ε₂ of the transitions between bands is already over 1 at 0.3 eV, the lowest energy that is looked at, so no onset is given. A clear window, in which it stays under 1 just above the plasmon, is looked for only where the plasmon lies under 5 eV.", "At 633 nm, depending on the polarisation, the reflectance runs from 63 to 66%, a contrast of 2 points by the unrounded values.", "The absorption of a small sphere of it in water has no strong, clear peak between 0.5 and 5 eV, but rises to 60 μm² per μm³ by 5 eV. The sphere's plasmon needs ε₁ near −3.5 and a small ε₂.", "From 1.57 eV to 1.74 eV, ε₁ is negative for one polarisation and positive for another, and that is the widest of several such stretches. But to count as hyperbolic it has to be larger in size than ε₂ in both, and no such range is 0.05 eV wide. Within that stretch it comes nearest at 1.64 eV, where ε is −1.8 + 39i along a and 1.7 + 41i along c.", "The order of its spins splits polarisations that the structure makes alike, so its contrast between polarisations and any hyperbolic range may owe something to that order, and aren't given as values.", "The remaining notes are on the crystal's structure and ground state.", "In its magnetic order, a distortion strains the crystal by up to 0.5% and shifts atoms by up to 0.03 Å, which is averaged out in the structure that is given."]}, "run_times": {"this_property": ["r²SCAN single point with independent-particle optics (12 atoms, 490 k-points, 245-point k-mesh for the optics, 191 bands, k·p interpolation between the k-points, spin-polarised): 69 s on 16 vCPUs (AMD EPYC)."]}}